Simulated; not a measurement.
{"formula": "SrMgGe", "space_group": "Pnma", "property": "point defect", "of": {"defect": "Li on Mg's site"}, "method": {"name": "HSE06 supercell at one k-point, with the atoms held where r²SCAN left them after a search in PBEsol, and corrected for its size", "program": "VASP 6.6.1, with our DFT code for the band gap and the permittivities, and pydefect 0.10.1 for the correction", "known_error": "Only two deep acceptors' levels were checked, which were 0.06 and 0.13 eV deeper than measured."}, "notes": ["Charges from +1 to −1 were calculated, in a supercell of 48 atoms whose images lie 11.6 Å apart. There, at one mean-value k-point, away from Γ, VASP relaxed eight defect structures with PBEsol, and then, with r²SCAN, the best at each charge that the defect held. A relaxation stops, often at its first step in the second functional, once it is predicted to gain under 4 meV more in the first or 8 meV in the second, and that gain is counted. One that runs out of steps may have up to 50 meV left. The size correction (after Kumagai and Oba) uses a static permittivity of 23 to 31 by axis, from our DFT code's perturbation theory with r²SCAN. That functional gives this crystal a direct gap of only 0.32 eV, so the permittivity is a rough one, from a coarse k-mesh that avoids the points of high symmetry.", "Only the nearest neighbours are listed, so longer bonds may be left out.", "A shallow level's depth isn't the hybrid's own, since the model takes its mass and permittivity from the study in r²SCAN.", "The remaining notes are on the crystal's structure and ground state.", "A real form can lie above another if it is made at high pressure or temperature. DFT can also misrank two forms, as r²SCAN puts rutile above anatase, and hcp Co above bcc."], "caution": "Some of these results are doubtful; see the notes after them.", "values": {"host_band_gap_eV": 0.39, "stable_charges": [0, -1], "transition_levels": [{"charges": "0/-1", "above_valence_band_eV": 0.0, "below_conduction_band_eV": 0.39, "kind": "shallow acceptor"}]}, "structure": {"cell": {"a": 7.842, "b": 4.605, "c": 8.567}, "sites": [["Sr", "4c", 0.0151, 0.25, 0.1834], ["Mg", "4c", 0.1413, 0.25, 0.5629], ["Ge", "4c", 0.2803, 0.25, 0.8914]], "relaxed_in": "r²SCAN", "starting_structure": "a calculated one from the Materials Project"}, "ground_state": {"method": "r²SCAN", "program": "our DFT code", "energy_above_hull_meV_per_atom": 11, "magnetic_order": "none"}, "notes_on_the_results": {"notes": ["VASP then ran HSE06 on two of the defect's structures and on the perfect cell, with the atoms held. Those are the states that were stable in r²SCAN or might become so, and the hybrid hasn't tested any other charge. The valence-band top is the perfect cell's highest level, moved by r²SCAN's step from its k-point to the true top, and the gap of 0.4 eV is HSE06's by our DFT code.", "As the Fermi level rises through the gap, the defect's charge goes from 0 to −1. (0/−1) is shallow: no deeper state of its hole was found, and a hydrogen-like model with a calculated band mass of 0.42 free-electron masses binds it by under 0.01 eV. No positive state was found to be stable in the gap.", "Counting from the valence-band top, the study from r²SCAN's energies, in the same gap, has (0/−1) shallow, under 0.01 eV from the valence-band top by a hydrogen-like model.", "At a charge of −1, it has 4 Ge at 2.80 to 3.11 Å, 3 Sr at 3.29 to 3.33 Å and 2 Mg at 3.32 to 3.36 Å, where Mg had 4 Ge at 2.80 to 3.02 Å, 2 Mg at 3.37 Å and 3 Sr at 3.40 Å.", "In HSE06 some of the charge is in a band at a charge of 0, so that state is left out.", "These further numbers aren't settled. A state at a charge of 0 isn't counted, since some of the charge is in a band. If it is counted, then by HSE06's own states, at 0 and −1, (0/−1) lies 0.04 eV inside the valence band. The energy of so spread a hole depends on the cell. At its one k-point, the perfect crystal's highest filled level lies 0.29 eV below the valence-band top, and the hole gains up to 0.11 eV by exchange with itself.", "The remaining notes are on the crystal's structure and ground state.", "The crystal lies 11 meV per atom above another structure of this formula, one built by analogy with a form of BaMgGe, in space group P4/nmm.", "In r²SCAN, a gap as narrow as this crystal's is often half the real one, or less."]}, "run_times": {"this_property": ["Our DFT code, r²SCAN single point (12 atoms, 45 k-points): 9 s on 4 vCPUs (AMD EPYC).", "Our DFT code, HSE06 single point with band energies (12 atoms, 54 k-points, bands at 4 k-points): 85 s on 16 vCPUs (AMD EPYC).", "Our DFT code, r²SCAN single point with band energies (12 atoms, 72 k-points, bands at 4 k-points): 10 s on 4 vCPUs (AMD EPYC).", "Our DFT code, r²SCAN DFPT permittivity and Born charges with their ground state (12 atoms, 45 k-points): 1.7 min on 16 vCPUs (AMD EPYC).", "Our DFT code, r²SCAN DFPT Γ-point phonons with their ground state (12 atoms, 45 k-points): 11 min on 16 vCPUs (AMD EPYC).", "pydefect, finite-size charge corrections, 8 runs: 2 to 4 s each on 4 vCPUs, summing to 21 s.", "Its runs, timed or not, include those on the perfect crystal, and the semilocal search for the defect's structures."]}}